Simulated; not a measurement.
{"formula": "Cs3KHg2Cl8", "space_group": "P-3m1", "property": "electric field gradients and quadrupole couplings", "method": {"name": "r²SCAN+rVV10", "program": "dft", "known_error": "These runs use's own PAW data, which differ from the ground state's."}, "notes": ["The gradients are for atoms at rest. Vzz is the tensor's principal value of largest size. A coupling is the size of eQVzz/h, for the isotope's tabulated quadrupole moment Q (Stone, IAEA, INDC(NDS)-0833, 2021). A site's number counts its element's sites in the structure's order.", "Spin–orbit coupling is left out, which can move the gradients at and beside Hg. In our tests it moved some heavy elements' by next to nothing, and Bi's in Bi₂Se₃ by over half.", "We haven't compared a gradient at Hg with measurement, so the known error doesn't cover it.", "The remaining notes are on the crystal's structure and ground state.", "The gap of a halide in r²SCAN+rVV10 is typically 25 to 35% too narrow, by our tests."], "structure": {"cell": {"a": 7.531, "c": 9.934}, "sites": [["Cs", "1a", 0, 0, 0], ["Cs", "2d", "1/3", "2/3", 0.3981], ["K", "1b", 0, 0, 0.5], ["Hg", "2d", "1/3", "2/3", 0.8276], ["Cl", "2d", "1/3", "2/3", 0.0679], ["Cl", "6i", 0.167, 0.833, 0.6961]], "relaxed_in": "r²SCAN+rVV10", "starting_structure": "a calculated one from the Alexandria database"}, "values": {"sites": {"Cs1": {"Vzz_1e21_V_per_m2": -7.02, "asymmetry": 0.0, "isotope": "133Cs", "quadrupole_coupling_size_MHz": 0.582, "highest_NQR_line_MHz": 0.125}, "Cs2": {"Vzz_1e21_V_per_m2": -5.05, "asymmetry": 0.0, "isotope": "133Cs", "quadrupole_coupling_size_MHz": 0.419, "highest_NQR_line_MHz": 0.09}, "K": {"Vzz_1e21_V_per_m2": -1.68, "asymmetry": 0.0, "isotope": "39K", "quadrupole_coupling_size_MHz": 2.44, "highest_NQR_line_MHz": 1.22}, "Hg": {"Vzz_1e21_V_per_m2": -20.8, "asymmetry": 0.0, "Vzz_axis": "along c (towards a neighbouring Cl)", "isotope": "201Hg", "quadrupole_coupling_size_MHz": 195, "highest_NQR_line_MHz": 97.4}, "Cl1": {"Vzz_1e21_V_per_m2": 18.7, "asymmetry": 0.0, "isotope": "35Cl", "quadrupole_coupling_size_MHz": 37.0, "highest_NQR_line_MHz": 18.5}, "Cl2": {"Vzz_1e21_V_per_m2": 10.7, "asymmetry": 0.02, "isotope": "35Cl", "quadrupole_coupling_size_MHz": 21.2, "highest_NQR_line_MHz": 10.6}}}, "ground_state": {"method": "r²SCAN+rVV10", "program": "dft", "energy_above_hull_meV_per_atom": 57, "magnetic_order": "none"}, "run_times": {"this_property": ["r²SCAN+rVV10 single point with electric field gradients (14 atoms, 100 k-points): 18 s on 4 vCPUs (Intel Xeon)."]}}